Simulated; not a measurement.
{"formula": "CaGeTe2", "space_group": "Pm", "property": "dielectric response", "method": {"name": "r²SCAN perturbation theory for the field, and r²SCAN+rVV10 finite displacements for the vibrations, at 0 K", "program": "dft", "known_error": "In our tests against measurements, in r²SCAN, electronic permittivities of main-group and closed-shell compounds were typically 4% too high (65 crystals), and static ones from 20 to 40 were 16% off (20, mostly measured at room temperature)."}, "notes": ["In our tests on crystals that have gaps under 1.5 eV and no Pb or Bi, the electronic permittivity was up to 40% off.", "The indices and the reflectance, at normal incidence, hold well below the gap and above the vibrations, and the polarisability is by Clausius and Mossotti's relation. A single permittivity is a mean over directions, and the single index and the reflectance follow from the mean electronic permittivity. The principal indices are listed lowest first, and the birefringence is their spread.", "Tensors have x along a and y in the plane of a and b, and a Born tensor is that of the atom at its site's listed position, with a row for each direction of the field. An element's sites are numbered in the structure's order.", "The listed frequencies are harmonic, at Γ and transverse, with each degenerate set given once. Stability away from Γ wasn't calculated.", "The static permittivity is for a cell that keeps its shape, so it leaves out any part from a piezoelectric strain.", "The values leave out spin–orbit coupling.", "The remaining notes are on the crystal's structure and ground state.", "Without spin–orbit coupling, a narrow gap in r²SCAN+rVV10 of a compound of Sb, Te, Hg or Tl can be too wide as well as too narrow."], "caution": "Some of these results are doubtful; see the notes after them.", "values": {"static_permittivity": 25.5, "electronic_permittivity": 12.6, "ionic_permittivity": 12.8, "refractive_index": 3.56, "principal_refractive_indices": [3.167, 3.479, 3.975], "birefringence": 0.808, "reflectance_below_the_gap": 0.315, "electronic_polarisability_Å3_per_formula_unit": 23.2, "static_permittivity_tensor": [[16.6, 0, 1.5], [0, 44.6, 0], [1.5, 0, 15.3]], "electronic_permittivity_tensor": [[12.0, 0, 0.4], [0, 15.8, 0], [0.4, 0, 10.1]], "born_charges_e": [{"site": "Ca", "mean": 2.07, "tensor": [[2.23, 0, -0.1], [0, 2.0, 0], [-0.06, 0, 2.0]]}, {"site": "Ge", "mean": 3.22, "tensor": [[2.27, 0, 0.55], [0, 4.8, 0], [0.45, 0, 2.58]]}, {"site": "Te1", "mean": -2.98, "tensor": [[-2.44, 0, -0.16], [0, -4.78, 0], [-0.24, 0, -1.71]]}, {"site": "Te2", "mean": -2.31, "tensor": [[-2.06, 0, -0.29], [0, -2.01, 0], [-0.15, 0, -2.86]]}], "infrared_active_frequencies_cm-1": [49, 50, 74, 84, 135, 144, 185, 187, 192], "permittivity_that_each_adds": [0.1, 0.02, 0.25, 9.0, 1.26, 0.46, 0.56, 0.59, 0.61], "other_optical_frequencies_cm-1": [], "highest_polar_longitudinal_frequency_cm-1": 208}, "structure": {"cell": {"a": 4.486, "b": 4.326, "c": 6.294, "beta": 92.11}, "sites": [["Ca", "1a", 0, 0, 0], ["Ge", "1b", 0.4257, 0.5, 0.5452], ["Te", "1a", 0.0147, 0, 0.5034], ["Te", "1b", 0.4964, 0.5, 0.988]], "relaxed_in": "r²SCAN+rVV10", "starting_structure": "a calculated one from the Alexandria database"}, "ground_state": {"method": "r²SCAN+rVV10", "program": "dft", "energy_above_hull_meV_per_atom": 47, "magnetic_order": "none"}, "notes_on_the_results": {"notes": ["The least direct gap is only 1.17 eV in r²SCAN+rVV10, whose gaps are usually too narrow, so the electronic permittivity and the figures that grow with it may be too large. In our tests r²SCAN's ε∞ was 7% above measurement in GaAs, but 29% in Cu₂O, whose band edge has d states.", "Of the 12.8 that the ions add to the mean permittivity, 9.00 comes from the vibration at 84 cm⁻¹ (kinetic energy 65% Ge and 35% Te) and 1.26 from that at 135 cm⁻¹ (70% Ge and 29% Te). The lowest vibration that adds 0.1 or more is at 49 cm⁻¹ (74% Te, 14% Ca and 12% Ge), and adds 0.10. The polar vibrations' mean frequency, weighted by what each adds and taken over inverse squares, is 92 cm⁻¹.", "The lowest optical vibration's kinetic energy is 74% Te, 14% Ca and 12% Ge, and the highest one's 74% Ca and 26% Te."]}, "run_times": {"this_property": ["r²SCAN+rVV10 finite-difference Γ-point phonons with their ground state (4 atoms, 200 k-points): 23 s on 16 vCPUs (AMD EPYC).", "r²SCAN DFPT permittivity and Born charges with their ground state (4 atoms, 200 k-points, 1,144-point k-mesh for the density and further k-points of its own for the field's response): 8.7 min on 4 vCPUs (Intel Xeon Platinum 8375C).", "Together these used 41 vCPU-minutes."]}}